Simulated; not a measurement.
{"formula": "Y3Cu9Zn2", "space_group": "Immm", "property": "plasma frequency and Fermi velocity", "method": {"name": "r²SCAN", "program": "The DFT code and BoltzTraP2 26.3.1", "known_error": "In our tests on 28 metals, its plasma frequencies missed the measured ones by 13% in the median and were mostly too high, most of all in the magnets Fe and FeSn, at 1.7 and 2.6 times the measured."}, "notes": ["BoltzTraP2 interpolated the bands from 3194 irreducible k-points. The sums over the Fermi surface are at 300 K, without spin–orbit coupling. The plasma frequency is Drude's, unscreened. All electrons are taken to have one mean free path λ, which isn't calculated. Correlations that make electrons heavier are left out."], "values": {"plasma_frequency_eV": 4.35, "rms_fermi_velocity_1e5_m_per_s": 4.7, "resistivity_times_mean_free_path_1e-16_ohm_m2": 13.2, "lowest_plasma_frequency_eV": 3.79, "highest_plasma_frequency_eV": 5.25, "resistivity_times_mean_free_path_along_best_axis_1e-16_ohm_m2": 9.24, "resistivity_times_mean_free_path_along_worst_axis_1e-16_ohm_m2": 17.7}, "structure": {"cell": {"a": 4.166, "b": 8.687, "c": 12.212}, "sites": [["Y", "2a", 0, 0, 0], ["Y", "4i", 0, 0, 0.2997], ["Cu", "2d", 0.5, 0, 0.5], ["Cu", "8l", 0, 0.283, 0.1249], ["Cu", "8l", 0, 0.355, 0.3277], ["Zn", "4h", 0, 0.205, 0.5]], "relaxed_in": "r²SCAN", "starting_structure": "a calculated one from the Alexandria database"}, "ground_state": {"method": "r²SCAN", "program": "dft", "energy_above_hull_meV_per_atom": 33, "magnetic_order": "none"}, "notes_on_the_results": {"notes": ["The plasma frequency is 5.25 eV along a, 3.84 along b and 3.79 along c, with a root mean square of 4.35. On their own k-mesh, these sums have 0.52 states per eV and atom at the Fermi level.", "The resistivity times λ is 9.24 × 10⁻¹⁶ Ω m² along a, 15.9 along b and 17.7 along c, with a harmonic mean of 13.2."]}, "run_times": {"this_property": ["r²SCAN single point with band energies, 14 runs (14 atoms, 288 k-points): from 17 s (bands at 76 k-points) to 86 s (bands at 638 k-points) on 16 vCPUs (Intel Xeon), summing to 12 min.", "BoltzTraP2, band interpolation and Boltzmann transport, 4 runs (14 atoms, 9 bands): from 5 s (188 irreducible k-points) to 14 s (1,106 irreducible k-points) on 4 vCPUs (AMD EPYC), summing to 30 s.", "BoltzTraP2, band interpolation and Boltzmann transport (14 atoms, 9 bands, 3,194 irreducible k-points): 67 s on 32 vCPUs (AMD EPYC).", "Together these used 3.9 vCPU-hours."]}}